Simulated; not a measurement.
{"formula": "Na2Ti9O19", "space_group": "C2/m", "property": "refractive index and optical absorption", "method": {"name": "r²SCAN by independent particles, moved to HSE06's gap, without excitons, local fields, phonons or spin–orbit coupling", "program": "dft", "known_error": "In our tests on 54 crystals with direct gaps over 1.2 eV, it missed the refractive index measured below the gap by 3% on average, while Abbe numbers were about a quarter too high, and absorption near the edge was often only half the measured."}, "notes": ["The onsets share the error of HSE06's gap. In our tests on 25 oxides of early transition metals to which it gave 2 to 4 eV, HSE06 missed the measured gap, mostly an edge of absorption, by 0.4 eV on average, and was usually too wide.", "Coordinates of k are in the reciprocal axes of the conventional cell.", "The remaining notes are on the crystal's structure and ground state.", "The gap in r²SCAN is typically 20 to 30% too narrow, by our tests."], "values": {"refractive_index_at_long_wavelengths": 2.19, "electronic_permittivity": 4.8, "refractive_index_at_589_nm": 2.27, "refractive_index_at_589_nm_by_polarisation": {"nearly perpendicular to the bc plane": 2.23, "along b": 2.28, "at 6° from c": 2.3}, "birefringence_at_long_wavelengths": 0.061, "birefringence_at_589_nm": 0.069, "abbe_number": 21, "onset_of_direct_absorption_at_1_per_μm_eV": 4.3, "onset_above_band_gap_eV": 0.46, "onset_of_direct_absorption_at_10_per_μm_eV": 4.54, "direct_absorption_at_589_nm_per_μm": 0, "efficiency_of_an_ideal_solar_cell_0.5_μm_thick_by_direct_absorption_percent": 0.0}, "structure": {"cell": {"a": 12.16, "b": 3.775, "c": 15.644, "beta": 103.99}, "sites": [["Na", "4i", 0.3287, 0, 0.0356], ["Ti", "2a", 0, 0, 0], ["Ti", "4i", 0.0812, 0, 0.7925], ["Ti", "4i", 0.1094, 0, 0.3801], ["Ti", "4i", 0.1879, 0, 0.6169], ["Ti", "4i", 0.2124, 0, 0.2021], ["O", "2b", 0, 0.5, 0], ["O", "4i", 0.0483, 0, 0.6529], ["O", "4i", 0.0773, 0, 0.2421], ["O", "4i", 0.0888, 0, 0.9096], ["O", "4i", 0.1342, 0, 0.5018], ["O", "4i", 0.1565, 0, 0.0859], ["O", "4i", 0.2472, 0, 0.7724], ["O", "4i", 0.2739, 0, 0.357], ["O", "4i", 0.354, 0, 0.6215], ["O", "4i", 0.3777, 0, 0.2042]], "relaxed_in": "r²SCAN", "starting_structure": "a calculated one from the Alexandria database"}, "ground_state": {"method": "r²SCAN", "program": "dft", "energy_above_hull_meV_per_atom": 21, "magnetic_order": "none"}, "notes_on_the_results": {"notes": ["Every transition is moved up by 1.19 eV, which makes the least direct gap 4.20 eV, as in HSE06. The band gap in HSE06 is 3.84 eV, and without phonons nothing is absorbed between the two.", "The transition across r²SCAN's least direct gap, at a point near k = (0, 0.53, 0), is forbidden or nearly so: its Kane energy 2|p|²/m is under 0.01 eV. The first transition at that point whose mean Kane energy is 1 eV or more lies 0.88 eV higher.", "Some polarisation reaches 1 per μm at 4.28 eV, and at 4.57 eV all of them do, a spread of 0.29 eV. The first polarisation lies along b and the last at 49° from c, 90° apart.", "Up to 11 eV, the mean ε₂, smoothed by 0.1 eV, has peaks of 8.3 at 5.7 eV and 5.9 at 9.0 eV."]}, "run_times": {"this_property": ["HSE06 single point with band energies (30 atoms, 36 k-points, bands at 6 k-points): 2.7 min on 16 vCPUs (Intel Xeon).", "r²SCAN single point with independent-particle optics (30 atoms, 60 k-points, 30-point k-mesh for the optics, 245 bands, k·p interpolation between the k-points): 76 s on 16 vCPUs (Intel Xeon).", "r²SCAN single point with independent-particle optics (30 atoms, 60 k-points, 1 k-point for the optics, 90 empty bands): 19 s on 16 vCPUs (Intel Xeon).", "Together these used 69 vCPU-minutes."]}}